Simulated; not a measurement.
{"formula": "NaLiPtF6", "space_group": "P-31c", "property": "effective masses", "method": {"name": "r²SCAN without spin–orbit coupling or phonons, as the bare bands' conductivity masses, averaged over each edge's carriers at 300 K", "program": "The DFT code and BoltzTraP2 26.3.1"}, "notes": ["A carrier's mass is the harmonic mean over directions.", "The distance to the next band is the least at one k-point, among the states within 0.1 eV of the edge.", "Spin–orbit coupling on its heavy atoms can change the masses markedly.", "Coordinates of k are in the reciprocal axes of the conventional cell.", "The remaining notes are on the crystal's structure and ground state.", "In our tests on compounds of Rh, Ir, Pd, Pt or Au with oxygen or a halogen, the gap in r²SCAN was typically 30 to 50% narrower than HSE06's, which may itself be too wide.", "With spin–orbit coupling a gap in r²SCAN is usually too narrow, so it needn't be nearer the real one than the gap without."], "caution": "Some of these results are doubtful; see the notes after them.", "structure": {"cell": {"a": 5.401, "c": 8.665}, "sites": [["Na", "2c", "1/3", "2/3", 0.25], ["Li", "2b", 0, 0, 0], ["Pt", "2d", "2/3", "1/3", 0.25], ["F", "12i", 0.0396, 0.3605, 0.6249]], "relaxed_in": "r²SCAN", "starting_structure": "a calculated one from the Alexandria database"}, "values": {"electron_mass_mₑ": 11, "electron_masses_by_direction_mₑ": {"in the ab plane": 23, "along c": 5.6}, "electron_density_of_states_mass_mₑ": 22, "effective_density_of_conduction_states_at_300_K_per_cm3": 2.6e+21, "conduction_bottom_at": "near k = (0.5, −0.25, 0.27)", "distance_to_the_next_conduction_band_eV": 0.0, "hole_mass_mₑ": 10, "hole_masses_by_direction_mₑ": {"in the ab plane": 11, "along c": 8.8}, "hole_density_of_states_mass_mₑ": 23, "effective_density_of_valence_states_at_300_K_per_cm3": 2.8e+21, "valence_top_at": "near k = (0.56, −0.11, 0.25)", "distance_to_the_next_valence_band_eV": 0.0}, "ground_state": {"method": "r²SCAN", "program": "dft", "energy_above_hull_meV_per_atom": 51, "magnetic_order": "none"}, "notes_on_the_results": {"notes": ["The valence band comes within 0.02 eV of its top at a point near k = (0.5, −0.25, 0.27) too."], "on_the_method": {"known_error": "We have no test on bands as narrow as its electrons' and holes', whose masses depend strongly on the functional, and whose real carriers often hop as small polarons."}}, "run_times": {"this_property": ["r²SCAN single point with band energies, 2 runs (18 atoms, 48 k-points): 9 s (bands at 2 k-points) and 16 s (bands at 40 k-points) on 4 vCPUs (Intel Xeon).", "r²SCAN single point with band energies, 4 runs (18 atoms, 48 k-points): from 16 s (bands at 152 k-points) to 33 s (bands at 320 k-points) on 16 vCPUs (Intel Xeon), summing to 93 s.", "BoltzTraP2, band interpolation and Boltzmann transport (18 atoms, 10 bands, 380 irreducible k-points): 7 s on 4 vCPUs (AMD EPYC).", "Together these used 27 vCPU-minutes."]}}